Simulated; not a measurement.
{"formula": "Cs2Rb3NpS6", "space_group": "C2/m", "property": "orbital make-up of the electronic states", "method": {"name": "r²SCAN+rVV10, with Löwdin's projections of the states", "program": "our DFT code", "known_error": "In our tests on 61 crystals, our DFT code and VASP agreed within 0.05 eV on a centre and 1 point on a share nine times in ten, but another choice of orbitals often changes a share by 10 to 60% of itself, and typically moves a centre by 0.1 eV, or by 0.3 for an early metal's d and 0.7 for a metal's p."}, "notes": ["Our DFT code projects the states on free atoms' orbitals, made orthogonal by Löwdin's method, and our own script averages over energy, so counts and shares are approximate.", "A shell's centre is the mean energy of the middle 80% of its filled states, over all its element's atoms, and its marks are the means around their 10% and 90% points. Its count includes its share of the bonds, so a formally empty shell has one too.", "Energies are from the valence-band top, and states are counted down to −12 eV, or −17 for Cs 5p, Rb 4p, Np 6d and S 3p. A shell may have gaps between its marks, so its centre is a mean and needn't be a level. Weight in a distant band can pull a mark far out, and the centre too.", "In reality the 5f states of Np are much changed by spin–orbit coupling and by correlation, which are left out, so their figures are only a rough guide.", "The shares of the highest filled and the lowest empty state are means over any states that are degenerate with them. Those within 0.3 eV can differ, since a flatter band nearby can outweigh that state.", "The rest of the states lies in shells that aren't named, such as most elements' outer s, or in no orbital, as between the atoms. Most metals' empty p shells aren't projected on, so their neighbours' counts and shares take in part of that weight.", "The empty d shell of Cs isn't projected on, so the other atoms' shares take in part of that weight.", "The d shell of Np is wide enough to take in part of the neighbours' states, so its weight in the filled states can be too high.", "These states are calculated without spin–orbit coupling, which would split Cs 5p and Rb 4p.", "The remaining notes are on the crystal's structure and ground state.", "With spin–orbit coupling a gap in r²SCAN+rVV10 is usually too narrow, so it needn't be nearer the real one than the gap without."], "caution": "The crystal's structure or ground state is in some doubt; see the notes after the results.", "values": {"filled_shells": {"Cs 5p": {"electrons_per_atom": 6.0, "centre_eV": -7.68, "lower_mark_eV": -7.8, "upper_mark_eV": -7.4}, "Rb 4p": {"electrons_per_atom": 6.0, "centre_eV": -10.54, "lower_mark_eV": -11.1, "upper_mark_eV": -10.1}, "Np 6d": {"electrons_per_atom": 3.0, "centre_eV": null, "lower_mark_eV": null, "upper_mark_eV": -2.0}, "Np 5f": {"electrons_per_atom": 3.9, "centre_eV": -1.15, "lower_mark_eV": -1.4, "upper_mark_eV": -1.0}, "S 3p": {"electrons_per_atom": 4.7, "centre_eV": -1.34, "lower_mark_eV": -2.4, "upper_mark_eV": -0.2}}, "shares_within_0.3_eV_of_the_valence_band_top_percent": {"S 3p": 96, "the rest": 3}, "shares_within_0.3_eV_of_the_conduction_band_bottom_percent": {"Np 5f": 100}, "shares_of_the_highest_filled_state_percent": {"S 3p": 97, "the rest": 3}, "shares_of_the_lowest_empty_state_percent": {"Np 5f": 100}}, "structure": {"cell": {"a": 8.273, "b": 13.887, "c": 7.558, "beta": 111.94}, "sites": [["Cs", "4g", 0, 0.1626, 0], ["Rb", "2c", 0, 0, 0.5], ["Rb", "4h", 0, 0.3225, 0.5], ["Np", "2b", 0, 0.5, 0], ["S", "4i", 0.3254, 0, 0.2057], ["S", "8j", 0.1959, 0.3712, 0.2077]], "relaxed_in": "r²SCAN+rVV10", "starting_structure": "a calculated one from the Alexandria database"}, "ground_state": {"method": "r²SCAN+rVV10", "program": "our DFT code", "energy_above_hull_meV_per_atom": 138, "magnetic_order": "none"}, "notes_on_the_results": {"notes": ["Part of Np 6d lies far down, among the s bands, which pull its lower mark down to −11.6 eV, and can pull its centre too, which comes out at −4.16 eV, so neither is given as a value.", "The highest energy at which Cs 5p holds most of the states is −7.45 eV, and the next band begins 4.80 eV above that. The highest energy at which Rb 4p holds most of the states is −9.85 eV, and the next band begins 1.95 eV above that.", "The remaining notes are on the crystal's structure and ground state.", "At its size, the gap in r²SCAN+rVV10 is typically 20 to 40% too narrow, by our tests, and can be under half the real one."]}, "run_times": {"this_property": ["Our DFT code, r²SCAN+rVV10 single point with density of states (12 atoms, 100 k-points, 648-point k-mesh for the density of states): 2.5 min on 16 vCPUs (Intel Xeon)."]}}